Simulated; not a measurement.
{"formula": "Ca2Pt4Zn3In", "space_group": "P-4m2", "property": "Bader charges", "method": {"name": "r²SCAN, with Bader's analysis of the density", "program": "our DFT code", "known_error": "In our tests on over 100 crystals, our DFT code's and VASP's mean charges of an element differed by 0.01 e in the median, and by about 0.3 e at most, in perchlorates, where our DFT code's match a calculation with all the electrons."}, "notes": ["Sites are numbered by element in the order of the structure's list, and are given only where an element's atoms differ by 0.05 e or more.", "A Bader charge is not an oxidation state: in a salt it's usually smaller, and in an alloy it also counts how the atoms share the space.", "Our own script averages the atoms' charges, and gives any maximum of the density on a bond between two like atoms of a non-metal or metalloid to those atoms.", "Electrons between the atoms, as in an electride, count as an atom's unless the density has a maximum there.", "The values leave out spin–orbit coupling."], "values": {"mean_charges_e": {"Ca": 1.48, "Pt": -1.13, "Zn": 0.33, "In": 0.61}, "charges_of_unlike_sites_e": {"Pt1": -0.85, "Pt2": -0.85, "Pt3": -1.42, "Zn1": 0.36, "Zn2": 0.31}, "mean_basin_volumes_Å3": {"Ca": 13.8, "Pt": 25.9, "Zn": 14.1, "In": 18.6}}, "structure": {"cell": {"a": 4.181, "c": 10.988}, "sites": [["Ca", "2g", 0, 0.5, 0.2314], ["Pt", "1a", 0, 0, 0], ["Pt", "1b", 0.5, 0.5, 0], ["Pt", "2g", 0, 0.5, 0.6479], ["Zn", "1c", 0.5, 0.5, 0.5], ["Zn", "2g", 0, 0.5, 0.8718], ["In", "1d", 0, 0, 0.5]], "relaxed_in": "r²SCAN", "starting_structure": "a calculated one from the Alexandria database"}, "ground_state": {"method": "r²SCAN", "program": "our DFT code", "energy_above_hull_meV_per_atom": 52, "magnetic_order": "none"}, "run_times": {"this_property": ["Our DFT code, r²SCAN single point with Bader charges (10 atoms, 432 k-points): 23 s on 4 vCPUs (AMD EPYC)."]}}